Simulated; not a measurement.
{"material": "LaScO₃/Ba₀.₅Sr₀.₅HfO₃ on LaInO₃(001)", "family": "junctions of perovskite oxides", "design": {"substrate": "LaInO3", "face": "001", "first": "LaScO3", "second": "Ba0.5Sr0.5HfO3"}, "junction": "LaScO₃/Ba₀.₅Sr₀.₅HfO₃ on LaInO₃(001)", "structure": "perovskite", "substrate": "LaInO₃", "face": "(001)", "method": {"program": "dft", "version": "0.2.0 for most permittivities and relaxations of superlattices", "settings": "PAW at 520 eV. Each layer is relaxed in r²SCAN as a strained bulk crystal. Its band edges are those of a dielectric-dependent hybrid, which is PBE0 with its share of exact exchange set once to the inverse of the layer's electronic permittivity in r²SCAN. r²SCAN adds the shifts from a finer k-mesh and from spin–orbit coupling. The potentials at the atoms of an r²SCAN superlattice line up the two layers, whose middles are held while the interfaces relax, and the barriers are the mean of its two interfaces'."}, "check_against_measurements": {"summary": "The barrier for holes was compared with five measured junctions (Schafranek et al., 2011; Treske et al., 2015; Baniecki et al., 2017; Kim et al., 2019; Hoffmann et al., 2026), which are too few for a verdict. Two of the five are photoemission values that their authors think 0.3 and 0.4 eV too small, and two more junctions were left out since laboratories disagree. Its mean error was 0.58 eV in a value, more than the measured values' mean size of 0.34 eV, and 0.43 eV in a change between two junctions, which beats predicting no change (0.73 eV) only through one of the five. Two barriers calculated as 1.1 eV were measured as 0.16 and 0.30 eV, and one calculated as −0.54 eV as 0.15 eV. HSE06, which hadn't been chosen beforehand, did better on the same five, with 0.37 eV in a value and 0.16 eV in a change. The barrier for electrons did worse than predicting no change, with a mean error of 1.2 eV on six junctions, whose values were derived from valence offsets and gaps, or from tunnelling fits that their authors call underestimates (Kim et al., 2017 and 2019; Cho et al., 2021). Alloys and the gaps are unchecked.", "properties": {"barrier for holes": {"bar": "missed, with too few cases, an error in a change of 0.43 eV, against a bar of 0.35 and 0.73 for predicting no change, and an error in a value of 0.58 eV, against a bar of 0.17", "least_change_taken_as_resolved": "0.75 eV"}}, "failed": {"barrier for electrons": "an error in a change of 0.83 eV, against a bar of 0.13 and 0.27 for predicting no change"}}, "warnings": "An alloy is one small ordered cell, the interfaces are undoped, and the atoms don't vibrate. Whether a layer could be grown, or would relax its strain, separate or take another structure, is untested. Each bulk layer keeps a centre of inversion, so a ferroelectric is calculated unpolarised. The superlattice's free planes can polarise. In five junctions with a titanate, barring their moves in the plane changed the r²SCAN line-up by up to 0.05 eV. Relaxed in the DFT code's r²SCAN, eleven alloys' lattice constants lay from 0.1% below to 0.8% above the interpolated ones, so an alloy's strains can be out by that much. Two B cations in equal amounts are in rock-salt order, whose gap may be far from a random alloy's. The layers share an AO plane at one interface and a BO₂ plane at the other, and the barriers are the mean of the two. Those planes leave no charge even where the cations' valences differ, so any electron gas is left out.", "definitions": "The barrier for electrons is the second layer's conduction edge less the first's, and that for holes is the first's valence edge less the second's. Of the four methods, the last is the result, and the only one that the check against measurements speaks of. The substrate only sets the lattice in the plane. Strain is positive under tension, against a lattice that in an alloy is interpolated linearly between calculated ones.", "barriers_from_the_first_layer_into_the_second_eV": {"r²SCAN": {"electrons": -0.182, "holes": 0.271}, "HSE06": {"electrons": -0.534, "holes": 0.299}, "dielectric-dependent hybrid": {"electrons": -0.424, "holes": 0.425}, "that hybrid with spin–orbit coupling": {"electrons": -0.489, "holes": 0.441}}, "calculated_alignment": "staggered (type II)", "layers": [{"material": "LaScO₃", "is_an_ordered_model_of_an_alloy": false, "strains_along_the_cell_vectors_in_the_plane_percent": [1.85, 1.85], "principal_strains_in_the_plane_percent": [1.85, 1.85], "strain_along_the_growth_percent": -1.52, "mean_bonds_A": {"Sc–O": 2.123}, "mean_B_O_B_angles_degrees": {"in the plane": 149.7, "across the plane": 145.3}, "electronic_permittivity_r2scan": 4.63, "share_of_exact_exchange": 0.216, "orbitals_of_the_edges_r2scan": {"valence": {"O 2p": 0.976, "La 5p": 0.006, "La 5d": 0.01}, "conduction": {"O 2p": 0.02, "Sc 3d": 0.629, "La 5d": 0.094, "La 4f": 0.256}}, "gap_eV": {"r²SCAN": 4.328, "HSE06": 5.658, "dielectric-dependent hybrid": 6.055, "that hybrid with spin–orbit coupling": 6.049}, "structure_before_relaxing_A": {"symbols": ["O", "O", "O", "O", "O", "O", "O", "O", "O", "O", "O", "O", "Sc", "Sc", "Sc", "Sc", "La", "La", "La", "La"], "cell": [[5.839, 0.0, 0.0], [0.0, 5.839, 0.0], [0.0, 0.0, 8.018373]], "positions": [[1.313775, 1.605725, -0.200476], [4.233275, 1.313775, 0.200476], [1.605725, 4.525225, -0.200476], [4.525225, 4.233275, 0.200476], [0.291925, 0.0, 2.004593], [2.627575, 2.9195, 2.004593], [1.313775, 1.605725, 4.209663], [4.233275, 1.313775, 3.80871], [1.605725, 4.525225, 4.209663], [4.525225, 4.233275, 3.80871], [-0.291925, 0.0, 6.01378], [3.211425, 2.9195, 6.01378], [0.0, 0.0, 0.0], [2.9195, 2.9195, 0.0], [0.0, 0.0, 4.009186], [2.9195, 2.9195, 4.009186], [2.9195, 0.0, 2.004593], [0.0, 2.9195, 2.004593], [2.9195, 0.0, 6.01378], [0.0, 2.9195, 6.01378]]}, "structure_after_relaxing_A": {"symbols": ["O", "O", "O", "O", "O", "O", "O", "O", "O", "O", "O", "O", "Sc", "Sc", "Sc", "Sc", "La", "La", "La", "La"], "cell": [[5.839, 0.0, 0.0], [0.0, 5.839, 0.0], [0.0, 0.0, 7.983397]], "positions": [[1.202129, 1.728747, 7.567553], [4.121629, 1.190753, 0.415844], [1.717371, 4.648247, 7.567553], [4.636871, 4.110253, 0.415844], [0.590585, 0.202235, 1.995849], [2.328915, 3.121735, 1.995849], [1.202129, 1.728747, 4.407543], [4.121629, 1.190753, 3.575854], [1.717371, 4.648247, 4.407543], [4.636871, 4.110253, 3.575854], [5.248415, -0.202235, 5.987548], [3.510085, 2.717265, 5.987548], [0.0, 0.0, -0.0], [2.9195, 2.9195, -0.0], [-0.0, -0.0, 3.991699], [2.9195, 2.9195, 3.991699], [2.965991, -0.24694, 1.995849], [-0.046491, 2.67256, 1.995849], [2.873009, 0.24694, 5.987548], [0.046491, 3.16644, 5.987548]]}}, {"material": "Ba₀.₅Sr₀.₅HfO₃", "is_an_ordered_model_of_an_alloy": true, "strains_along_the_cell_vectors_in_the_plane_percent": [-0.09, -0.09], "principal_strains_in_the_plane_percent": [-0.09, -0.09], "strain_along_the_growth_percent": 0.12, "mean_bonds_A": {"Hf–O": 2.082}, "mean_B_O_B_angles_degrees": {"in the plane": 167.4, "across the plane": 164.4}, "electronic_permittivity_r2scan": 4.21, "share_of_exact_exchange": 0.237, "orbitals_of_the_edges_r2scan": {"valence": {"O 2p": 0.997}, "conduction": {"O 2p": 0.016, "Hf 5d": 0.983}}, "gap_eV": {"r²SCAN": 4.417, "HSE06": 5.422, "dielectric-dependent hybrid": 6.057, "that hybrid with spin–orbit coupling": 6.001}, "structure_before_relaxing_A": {"symbols": ["O", "O", "O", "O", "O", "O", "O", "O", "O", "O", "O", "O", "Hf", "Hf", "Hf", "Hf", "Ba", "Sr", "Ba", "Sr"], "cell": [[5.839, 0.0, 0.0], [0.0, 5.839, 0.0], [0.0, 0.0, 8.268245]], "positions": [[1.313775, 1.605725, -0.206723], [4.233275, 1.313775, 0.206723], [1.605725, 4.525225, -0.206723], [4.525225, 4.233275, 0.206723], [0.291927, 0.0, 2.067061], [2.627573, 2.9195, 2.067061], [1.313775, 1.605725, 4.340845], [4.233275, 1.313775, 3.9274], [1.605725, 4.525225, 4.340845], [4.525225, 4.233275, 3.9274], [-0.291927, 0.0, 6.201184], [3.211427, 2.9195, 6.201184], [0.0, 0.0, 0.0], [2.9195, 2.9195, 0.0], [0.0, 0.0, 4.134123], [2.9195, 2.9195, 4.134123], [2.9195, 0.0, 2.067061], [0.0, 2.9195, 2.067061], [2.9195, 0.0, 6.201184], [0.0, 2.9195, 6.201184]]}, "structure_after_relaxing_A": {"symbols": ["O", "O", "O", "O", "O", "O", "O", "O", "O", "O", "O", "O", "Hf", "Hf", "Hf", "Hf", "Ba", "Sr", "Ba", "Sr"], "cell": [[5.839, 0.0, 0.0], [0.0, 5.839, 0.0], [0.0, 0.0, 8.273615]], "positions": [[1.334421, 1.585092, 7.999858], [4.287209, 1.367708, 0.00147], [1.551791, 4.471292, 8.272145], [4.504579, 4.253908, 0.273757], [0.160046, 0.23376, 2.068404], [2.683913, 2.761312, 2.068404], [1.334421, 1.585092, 4.410565], [4.287209, 1.367708, 4.135337], [1.551791, 4.471292, 4.138278], [4.504579, 4.253908, 3.863051], [5.678954, -0.23376, 6.205212], [3.155087, 3.077688, 6.205212], [-0.0, -0.0, 0.0], [2.9195, 2.9195, 0.0], [-0.0, -0.0, 4.136808], [2.9195, 2.9195, 4.136808], [2.947744, -0.028454, 2.068404], [0.03889, 2.879703, 2.068404], [2.891256, 0.028454, 6.205212], [-0.03889, 2.959297, 6.205212]]}}], "superlattice": {"thicknesses_A": {"Ba₀.₅Sr₀.₅HfO₃": 22.8, "LaScO₃": 25.9}, "atoms_held": [1, 3, 6, 8, 11, 14, 17, 20, 23, 26, 29, 31, 34, 36, 39, 42, 45, 48, 51, 53, 56, 59, 63, 66, 70, 73, 76, 79, 82, 85, 89, 92, 95, 98, 102, 105, 108, 111, 115, 118], "structure_before_relaxing_A": {"symbols": ["O", "O", "O", "O", "O", "O", "O", "O", "O", "O", "O", "O", "O", "O", "O", "O", "O", "O", "O", "O", "O", "O", "O", "O", "O", "O", "O", "O", "O", "O", "O", "O", "O", "Hf", "Hf", "Hf", "Hf", "Hf", "Hf", "Hf", "Hf", "Hf", "Hf", "Hf", "Ba", "Ba", "Ba", "Sr", "Sr", "Sr", "Ba", "Ba", "Sr", "Sr", "Sr", "O", "O", "O", "O", "O", "O", "O", "O", "O", "O", "O", "O", "O", "O", "O", "O", "O", "O", "O", "O", "O", "O", "O", "O", "O", "O", "O", "O", "O", "O", "O", "O", "O", "O", "O", "O", "O", "O", "O", "Sc", "Sc", "Sc", "Sc", "Sc", "Sc", "Sc", "Sc", "Sc", "Sc", "Sc", "Sc", "Sc", "La", "La", "La", "La", "La", "La", "La", "La", "La", "La", "La", "La", "La"], "cell": [[5.839, 0.0, 0.0], [0.0, 5.839, 0.0], [0.0, 0.0, 48.698482]], "positions": [[1.334421, 1.585092, 48.424724], [1.334421, 1.585092, 7.999858], [1.334421, 1.585092, 16.273473], [4.287209, 1.367708, 8.275085], [4.287209, 1.367708, 16.5487], [1.551791, 4.471292, 48.697011], [1.551791, 4.471292, 8.272145], [1.551791, 4.471292, 16.54576], [4.504579, 4.253908, 8.547372], [4.504579, 4.253908, 16.820987], [0.160046, 0.23376, 2.068404], [0.160046, 0.23376, 10.342019], [0.160046, 0.23376, 18.615634], [2.683913, 2.761312, 2.068404], [2.683913, 2.761312, 10.342019], [2.683913, 2.761312, 18.615634], [1.334421, 1.585092, 4.410565], [1.334421, 1.585092, 12.68418], [1.334421, 1.585092, 20.957795], [4.287209, 1.367708, 4.135337], [4.287209, 1.367708, 12.408952], [4.287209, 1.367708, 20.682567], [1.551791, 4.471292, 4.138278], [1.551791, 4.471292, 12.411893], [1.551791, 4.471292, 20.685508], [4.504579, 4.253908, 3.863051], [4.504579, 4.253908, 12.136666], [4.504579, 4.253908, 20.410281], [5.678954, 5.60524, 6.205212], [5.678954, 5.60524, 14.478827], [3.155087, 3.077688, 6.205212], [3.155087, 3.077688, 14.478827], [3.155087, 3.077688, 22.752442], [0.0, 0.0, -0.0], [0.0, 0.0, 8.273615], [0.0, 0.0, 16.54723], [2.9195, 2.9195, 8.273615], [2.9195, 2.9195, 16.54723], [0.0, 0.0, 4.136808], [0.0, 0.0, 12.410423], [0.0, 0.0, 20.684038], [2.9195, 2.9195, 4.136808], [2.9195, 2.9195, 12.410423], [2.9195, 2.9195, 20.684038], [2.947744, 5.810546, 2.068404], [2.947744, 5.810546, 10.342019], [2.947744, 5.810546, 18.615634], [0.03889, 2.879703, 2.068404], [0.03889, 2.879703, 10.342019], [0.03889, 2.879703, 18.615634], [2.891256, 0.028454, 6.205212], [2.891256, 0.028454, 14.478827], [5.80011, 2.959297, 6.205212], [5.80011, 2.959297, 14.478827], [5.80011, 2.959297, 22.752442], [1.202129, 1.728747, 24.332446], [1.202129, 1.728747, 32.315843], [1.202129, 1.728747, 40.29924], [4.121629, 1.190753, 25.164134], [4.121629, 1.190753, 33.147531], [4.121629, 1.190753, 41.130928], [4.121629, 1.190753, 0.415844], [1.717371, 4.648247, 24.332446], [1.717371, 4.648247, 32.315843], [1.717371, 4.648247, 40.29924], [4.636871, 4.110253, 25.164134], [4.636871, 4.110253, 33.147531], [4.636871, 4.110253, 41.130928], [4.636871, 4.110253, 0.415844], [0.590585, 0.202235, 26.744139], [0.590585, 0.202235, 34.727536], [0.590585, 0.202235, 42.710933], [2.328915, 3.121735, 26.744139], [2.328915, 3.121735, 34.727536], [2.328915, 3.121735, 42.710933], [1.202129, 1.728747, 29.155833], [1.202129, 1.728747, 37.13923], [1.202129, 1.728747, 45.122627], [4.121629, 1.190753, 28.324144], [4.121629, 1.190753, 36.307541], [4.121629, 1.190753, 44.290938], [1.717371, 4.648247, 29.155833], [1.717371, 4.648247, 37.13923], [1.717371, 4.648247, 45.122627], [4.636871, 4.110253, 28.324144], [4.636871, 4.110253, 36.307541], [4.636871, 4.110253, 44.290938], [5.248415, 5.636765, 22.752441], [5.248415, 5.636765, 30.735838], [5.248415, 5.636765, 38.719235], [5.248415, 5.636765, 46.702632], [3.510085, 2.717265, 30.735838], [3.510085, 2.717265, 38.719235], [3.510085, 2.717265, 46.702632], [0.0, 0.0, 24.74829], [0.0, 0.0, 32.731687], [0.0, 0.0, 40.715084], [2.9195, 2.9195, 24.74829], [2.9195, 2.9195, 32.731687], [2.9195, 2.9195, 40.715084], [2.9195, 2.9195, -0.0], [0.0, 0.0, 28.739989], [0.0, 0.0, 36.723386], [0.0, 0.0, 44.706783], [2.9195, 2.9195, 28.739989], [2.9195, 2.9195, 36.723386], [2.9195, 2.9195, 44.706783], [2.965991, 5.59206, 26.744139], [2.965991, 5.59206, 34.727536], [2.965991, 5.59206, 42.710933], [5.792509, 2.67256, 26.744139], [5.792509, 2.67256, 34.727536], [5.792509, 2.67256, 42.710933], [2.873009, 0.24694, 22.752441], [2.873009, 0.24694, 30.735838], [2.873009, 0.24694, 38.719235], [2.873009, 0.24694, 46.702632], [0.046491, 3.16644, 30.735838], [0.046491, 3.16644, 38.719235], [0.046491, 3.16644, 46.702632]]}, "structure_after_relaxing_A": {"symbols": ["O", "O", "O", "O", "O", "O", "O", "O", "O", "O", "O", "O", "O", "O", "O", "O", "O", "O", "O", "O", "O", "O", "O", "O", "O", "O", "O", "O", "O", "O", "O", "O", "O", "Hf", "Hf", "Hf", "Hf", "Hf", "Hf", "Hf", "Hf", "Hf", "Hf", "Hf", "Ba", "Ba", "Ba", "Sr", "Sr", "Sr", "Ba", "Ba", "Sr", "Sr", "Sr", "O", "O", "O", "O", "O", "O", "O", "O", "O", "O", "O", "O", "O", "O", "O", "O", "O", "O", "O", "O", "O", "O", "O", "O", "O", "O", "O", "O", "O", "O", "O", "O", "O", "O", "O", "O", "O", "O", "O", "Sc", "Sc", "Sc", "Sc", "Sc", "Sc", "Sc", "Sc", "Sc", "Sc", "Sc", "Sc", "Sc", "La", "La", "La", "La", "La", "La", "La", "La", "La", "La", "La", "La", "La"], "cell": [[5.839, 0.0, 0.0], [0.0, 5.839, 0.0], [0.0, 0.0, 48.698482]], "positions": [[1.275653, 1.621702, 48.286488], [1.334421, 1.585092, 7.999858], [1.342381, 1.565181, 16.281695], [4.287209, 1.367708, 8.275085], [4.307519, 1.39054, 16.630168], [1.665131, 4.60028, 48.322682], [1.551791, 4.471292, 8.272145], [1.529682, 4.450285, 16.47181], [4.504579, 4.253908, 8.547372], [4.479602, 4.265035, 16.817958], [0.251249, 0.158354, 2.069302], [0.160046, 0.23376, 10.342019], [0.251412, 0.145715, 18.623228], [2.578188, 2.8583, 2.076124], [2.683913, 2.761312, 10.342019], [2.581812, 2.863058, 18.630284], [1.34168, 1.55357, 4.418807], [1.334421, 1.585092, 12.68418], [1.375894, 1.579127, 21.026466], [4.304507, 1.382469, 4.049547], [4.287209, 1.367708, 12.408952], [4.271197, 1.326484, 20.480405], [1.510561, 4.436015, 4.237345], [1.551791, 4.471292, 12.411893], [1.682468, 4.58141, 21.012477], [4.472948, 4.26939, 3.876169], [4.504579, 4.253908, 12.136666], [4.60169, 4.19337, 20.358007], [5.646986, 5.629065, 6.210843], [5.678954, 5.60524, 14.478827], [3.172357, 3.047884, 6.206836], [3.155087, 3.077688, 14.478827], [3.381071, 2.773255, 22.698538], [-0.020083, 0.012827, 0.023591], [0.0, 0.0, 8.273615], [0.002912, -0.020727, 16.552341], [2.9195, 2.9195, 8.273615], [2.899708, 2.921806, 16.552748], [-0.00162, -0.018813, 4.150518], [0.0, 0.0, 12.410423], [0.003115, 0.018016, 20.707641], [2.898496, 2.912063, 4.121218], [2.9195, 2.9195, 12.410423], [2.974345, 2.952235, 20.701433], [2.94422, 5.778198, 2.068373], [2.947744, 5.810546, 10.342019], [2.946173, 5.799766, 18.619917], [0.006089, 2.831693, 2.148521], [0.03889, 2.879703, 10.342019], [-0.005611, 2.820437, 18.558807], [2.894396, 0.0257, 6.204573], [2.891256, 0.028454, 14.478827], [5.803246, 2.960503, 6.209401], [5.80011, 2.959297, 14.478827], [5.890439, 3.095561, 22.768971], [1.288701, 1.659982, 24.361716], [1.202129, 1.728747, 32.315843], [1.204226, 1.728716, 40.298172], [4.145513, 1.191666, 25.084489], [4.121629, 1.190753, 33.147531], [4.126907, 1.195514, 41.137476], [4.1883, 1.22208, 0.13861], [1.779905, 4.682957, 24.35734], [1.717371, 4.648247, 32.315843], [1.717577, 4.649037, 40.299673], [4.646727, 4.122218, 25.149334], [4.636871, 4.110253, 33.147531], [4.63657, 4.114079, 41.133459], [4.689791, 4.116261, 0.297297], [0.586275, 0.191382, 26.737524], [0.590585, 0.202235, 34.727536], [0.593466, 0.206117, 42.707663], [2.335846, 3.128257, 26.734917], [2.328915, 3.121735, 34.727536], [2.3273, 3.121141, 42.706905], [1.209139, 1.728027, 29.14881], [1.202129, 1.728747, 37.13923], [1.199616, 1.726448, 45.13187], [4.130101, 1.196606, 28.298335], [4.121629, 1.190753, 36.307541], [4.115471, 1.178137, 44.321885], [1.721974, 4.647999, 29.153435], [1.717371, 4.648247, 37.13923], [1.730933, 4.661182, 45.105629], [4.645085, 4.107957, 28.314292], [4.636871, 4.110253, 36.307541], [4.647118, 4.104899, 44.289068], [5.319852, 5.70666, 22.694695], [5.249224, 5.638347, 30.731192], [5.248415, 5.636765, 38.719235], [5.301894, 5.626234, 46.698315], [3.513165, 2.714996, 30.73131], [3.510085, 2.717265, 38.719235], [3.476321, 2.773036, 46.685687], [0.04528, -0.017181, 24.737472], [0.0, 0.0, 32.731687], [0.002156, 0.000751, 40.711305], [2.916955, 2.928214, 24.740096], [2.9195, 2.9195, 32.731687], [2.919765, 2.920717, 40.713521], [2.976137, 2.945489, 0.02918], [0.004242, 0.00026, 28.73031], [0.0, 0.0, 36.723386], [0.016953, -0.014956, 44.691665], [2.926115, 2.92423, 28.730915], [2.9195, 2.9195, 36.723386], [2.910874, 2.931194, 44.706872], [2.977439, 5.600048, 26.715522], [2.965991, 5.59206, 34.727536], [2.972157, 5.593223, 42.712205], [5.799618, 2.674014, 26.721021], [5.792509, 2.67256, 34.727536], [5.792803, 2.672508, 42.70954], [2.908182, 0.259918, 22.828785], [2.87195, 0.247368, 30.729741], [2.873009, 0.24694, 38.719235], [2.887744, 0.266539, 46.691524], [0.050371, 3.166299, 30.726022], [0.046491, 3.16644, 38.719235], [0.023412, 3.123402, 46.73193]]}}, "run_times": ["r²SCAN relaxation of a strained layer in the DFT code, 4 runs (20 atoms): 38 to 98 s each on 16 vCPUs (AMD EPYC, Intel Xeon).", "r²SCAN bands and permittivity of a strained layer in the DFT code, 2 runs (20 atoms): 95 to 184 s each on 16 vCPUs (AMD EPYC, Intel Xeon).", "r²SCAN, HSE06, dielectric-dependent hybrid and spin–orbit levels of a strained layer in the DFT code, 2 runs (20 atoms): 152 to 381 s each on 16 vCPUs (AMD EPYC).", "r²SCAN relaxation of the superlattice (120 atoms): 293 s on 16 vCPUs (AMD EPYC)."]}